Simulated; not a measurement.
{"formula": "Mg30NiFeO32", "space_group": "P4/mmm", "property": "band gap", "method": {"name": "HSE06, without phonons or spin–orbit coupling", "program": "dft", "known_error": "In our tests on 44 magnetic insulators of 3d metals, HSE06 missed the measured gap, mostly an edge of absorption, by 0.7 eV on average, and was usually too wide."}, "notes": ["Whether the gap is direct is left open, since the calculated cell is nearly 32 copies of a smaller one, whose bands it folds together.", "Excitations within a partly filled d shell can absorb light far below this gap.", "The remaining notes are on the crystal's structure and ground state.", "r²SCAN+U can choose the wrong magnetic order, or give one to a crystal that really has none."], "caution": "The crystal's structure or ground state is in some doubt; see the notes after the results.", "values": {"band_gap_eV": 3.52, "gap_type": null, "least_direct_gap_eV": null, "sizes_of_the_largest_moments_within_atomic_spheres_μB": {"Fe": 3.43, "Ni": 1.69}}, "structure": {"cell": {"a": 8.425, "c": 8.403}, "sites": [["Mg", "1a", 0, 0, 0], ["Mg", "1b", 0, 0, 0.5], ["Mg", "2e", 0, 0.5, 0.5], ["Mg", "2f", 0, 0.5, 0], ["Mg", "4j", 0.2505, 0.2505, 0], ["Mg", "4k", 0.2503, 0.2503, 0.5], ["Mg", "8s", 0.2499, 0, 0.2501], ["Mg", "8t", 0.2492, 0.5, 0.2495], ["Ni", "1c", 0.5, 0.5, 0], ["Fe", "1d", 0.5, 0.5, 0.5], ["O", "2g", 0, 0, 0.2496], ["O", "2h", 0.5, 0.5, 0.2509], ["O", "4i", 0, 0.5, 0.2487], ["O", "4l", 0.2501, 0, 0], ["O", "4m", 0.2492, 0, 0.5], ["O", "4n", 0.2493, 0.5, 0], ["O", "4o", 0.2434, 0.5, 0.5], ["O", "8r", 0.2505, 0.2505, 0.2498]], "relaxed_in": "r²SCAN+U (U = 2.4 eV on Ni and 2.5 eV on Fe)", "starting_structure": "a calculated one from the Materials Project"}, "ground_state": {"method": "r²SCAN+U", "program": "dft", "energy_above_hull_meV_per_atom": 5, "band_gap_eV": 2.74, "magnetic_order": "ferrimagnetic", "kind_of_order_is_decided_in_this_method": false}, "notes_on_the_results": {"notes": ["The remaining notes are on the crystal's structure and ground state.", "The lowest calculated mixture of competing phases rests on the fitted energy of Ni, with which that metal's compounds are usually off by 0.1 eV for each of its atoms, and seldom by over 0.3. Alloys and other metal-rich compounds of Ni are left out in r²SCAN+U, and one of them might lower the mixture.", "The magnetic order is undecided, since the lowest states are too close to rank with confidence."]}, "run_times": {"this_property": ["HSE06 single point with band energies (64 atoms, 8 k-points, bands at 2 k-points, spin-polarised): 99 s on 32 vCPUs (Intel Xeon)."]}}